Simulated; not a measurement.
{"defect": "a vacancy of Al", "place": "5.8 Å into the Al₀.₂₅Ga₀.₇₅N from interface 1, the metal face, (0001), of Al₀.₂₅Ga₀.₇₅N under Si₃N₄", "stack": "Si₃N₄ on the polar faces of Al₀.₂₅Ga₀.₇₅N", "series": ["the Al vacancy in a stack of Si₃N₄ on the polar faces of Al₀.₂₅Ga₀.₇₅N, by its depth at interface 2, the N face, (000-1), of Al₀.₂₅Ga₀.₇₅N under Si₃N₄"], "model": "The clean cell has 292 atoms and is 11.5 × 11.5 Å in the plane. It repeats 12 Å of Al₀.₂₅Ga₀.₇₅N and 11 Å of amorphous Si₃N₄, with no vacuum. In the plane the Al₀.₂₅Ga₀.₇₅N has r²SCAN's lattice constant of GaN (a = 3.184 Å). About a quarter of each plane's cations are Al, at random, but its band edges are an ordered alloy's. The film is one small network of about 3.0 g/cm³, which stands in for the glass. 10% of its atoms are H, which its band edges and permittivity leave out. Interface 1 has ten Ga–N and three Al–N bonds to the film. Interface 2 has seven N–Si bonds to the film, with three threefold N atoms left unbonded to it. Both faces' bonding was chosen by counting electrons, to fill every bond and to offset the crystal's polarisation. In r²SCAN the highest filled level, which lies mostly on N in the film, is 0.5 eV over the channel's valence edge. The cell has one twofold N atom, five fourfold N atoms and one fivefold Si atom. The cell has the bonds of a model of Si₃N₄ on the polar faces of GaN. That is one of 48 networks that were annealed by switching bonds under a model of springs, with 21 H atoms on chosen sorts of site. The learned potential PET-MAD relaxed the lowest, and r²SCAN chose among eight for a low energy, a clean gap, a small field in the channel and a usual density. The cell was aged until 47 anneals and pushes with PET-MAD proposed nothing that r²SCAN put 0.01 eV lower. r²SCAN then relaxed its atoms and its period. A real interface has many local structures, and this is only one.", "method": "Plane-wave PAW DFT in our DFT code, with waves that fade out about a cutoff of 510 eV and end at 561, the one k-point (¼, ¼, ¼) and 0.01 eV of Gaussian smearing. The meta-GGA r²SCAN and the screened hybrid HSE06 each relaxed all the atoms, at a fixed lattice. The learned potential PET-MAD, which knows no charge, relaxed 80 starts near this site and proposed 32 forms. Rough neutral single points, and then the relaxed states' orbitals, suggested which charges could be stable with the Fermi level between about 0.0 and 4.0 eV on HSE06's scale below. No charge past ±4 was tried, nor past ±2 in a cell that differs from the clean one only by an O atom or an added H. r²SCAN relaxed the likeliest forms, and some that were built by rule, with the charge +4, +3, +2, +1, 0, −1, −2 or −3. In each charge that it held, it also relaxed any new form among the lowest two that another learned potential found from those forms and 32 or more distortions. That search had two rounds, whose starts and forms are counted together, repeats included. The second had more and other distortions, and handed up to twice as many forms to r²SCAN. HSE06 relaxed the lowest of them and further starts, with the charge +4, +3, +2, +1, 0, −1, −2 or −3. Each charge's lowest state was then solved again, in every functional, with a free spin and a search for lower electronic states. A charge counts only if it stays at the defect. Its periodic images are removed by this study's own solution of Komsa and Pasquarello's model, with a Gaussian charge and a fitted dipole between layers of calculated permittivity, lined up at the far atoms. As a check, HSE06 relaxed each state again in a cell of twice the area, without that search. A layer's band edges are calculated apart, in the same functional on a k-mesh, and lined up by the potential at its inner atoms. They are the bulk material's, and lack a thin layer's confinement, though a monolayer's are those of the lone sheet. A crystal's have r²SCAN's shift from spin–orbit coupling, which nothing else has, and a glass's lie in the tails of its bands. No energy has vibrations or temperature.", "known_errors": "Against 10 measured levels of dangling bonds at Si and SiC under SiO₂, HSE06 was 0.58 eV off on average (28% of the gap). That failed our check, as it did no better between like cases than predicting no change. On Si its +1/0 levels were on average 0.31 eV too low (28%), and its 0/−1 levels 0.13 eV too high (12%). On SiC those of a C adatom over a second-layer C, which may not be the measured centre, were 2.01 eV too high (62%). On the hollow site, which was tried afterwards, its +1/0 level was 0.43 eV too low (13%), and its 0/−1 level 0.92 eV too high (28%). Against 46 measured levels of main-group defects in bulk crystals, placed in the middle of such stacks' channels, HSE06 gave a value for 43, and was 0.13 eV off on average (7% of the gap). That missed our marks, but beat predicting no change between like cases. Against 24 measured levels of transition metals placed likewise, HSE06 was 0.18 eV off on average (13% of the gap). That passed our check. Against 9 measured levels in insulators, which are less surely assigned, HSE06 gave a value for 7, and was 0.54 eV off on average (8% of the insulator's calculated gap), mostly too low. That missed our marks, but beat predicting no change between like cases. Against 36 measured valence offsets at insulators, HSE06 was 0.73 eV off on average (36% of their size), mostly too low. That missed our marks, but beat predicting no change between like cases. HSE06's isotropic hyperfine couplings were a median of 22% from 9 measured ones. That missed our marks, but beat predicting no change between like cases. This stack's HSE06 barrier for holes from Al₀.₂₅Ga₀.₇₅N into amorphous Si₃N₄, at its (0001) face, is 0.83 eV (19% of the latter layer's calculated gap) under one laboratory's measurement. This stack's HSE06 barrier for electrons from Al₀.₂₅Ga₀.₇₅N into amorphous Si₃N₄, at its (0001) face, is 0.70 eV (94%) over one laboratory's measurement. At the nitride's K centre (a dangling bond on Si with three N behind it), HSE06 had the neutral's spin on that Si, as measured, at 6 of 6 sites, and the measured negative U at 2 of 6 sites (with no value at 1). The mean of its two levels was 1.22 eV too low (27% of the gap). This is no independent check. A 4×4 k-mesh moved r²SCAN's formation energies of seven defects by up to 0.03 eV (about 1%) in a stack on Si that is 12 Å wide, and a Si vacancy's by 0.18 eV (about 5%) in one of 11 Å. The search for forms had one round unless the method says two, and it can miss a lower one, above all in a glass. After one round, a harder search put some charge over 0.1 eV lower in r²SCAN in 18 of 70 random defects, by 0.55 eV on average (19% of those formation energies) and up to 1.3. After two, a third round did so in 8 of 50 others, by 0.47 eV on average (23% of those formation energies) and up to 1.0. A state with fewer than two unpaired electrons had our DFT code's light search for lower electronic states, and its standard one lowered none of 180 such states. In 139 defects, VASP's r²SCAN levels on the same structures differed by 0.02 eV on average (0.8% of the first layer's HSE06 gap).", "notes": ["In HSE06's charge +4, +3, +2 and +1 a neighbouring N has moved into the vacant site and left its own, which makes another defect. So a level between such a charge and another joins two different defects.", "In charge +2 the atoms ended in different forms in HSE06 and r²SCAN, so part of their difference is one of structure.", "In HSE06 the valence band of amorphous Si₃N₄ reaches into the gap of Al₀.₂₅Ga₀.₇₅N, to 0.83 eV, so a level or a Fermi level under that lies in that band."], "conventions": "Edges, levels and orbitals count from each functional's own valence edge of Al₀.₂₅Ga₀.₇₅N, where that layer comes nearest to the defect. A formation energy has the Fermi level there, and exchanges atoms with fcc Al. A solid element has its r²SCAN structure, a dense k-mesh, and no spin unless it's Cr, Mn, Fe, Co or Ni. A hybrid's energy for a metal is a doubtful zero, as the program often warned there of an unstable state, and its search lowered Co and Ni by 0.1 to 0.3 eV an atom. Atoms keep their numbers in the clean stack. The near atoms' places count from the defect's centre, with z across the layers. Each is at its periodic image nearest that, so a bond may cross the cell's edge. An IAO charge is an atom's charge in our DFT code's intrinsic atomic orbitals. A distortion includes any shift of whole layers against each other, which so small a cell can exaggerate.", "the_site_in_the_clean_stack_in_HSE06": {"atoms": [{"atom": "Al88", "bonds_angstrom": ["N 1.886", "N 1.896", "N 1.907", "N 1.908"], "bond_angles_degrees": [108.0, 108.2, 109.2, 109.4, 110.6, 111.3], "iao_charge": 1.08}], "distances_between_its_neighbours_angstrom": [3.06, 3.08, 3.09, 3.1, 3.12, 3.15]}, "band_edges_eV": {"HSE06": {"Al₀.₂₅Ga₀.₇₅N": {"valence": 0.0, "conduction": 3.72}, "amorphous Si₃N₄": {"valence": 0.83, "conduction": 5.27}}, "HISS": {"Al₀.₂₅Ga₀.₇₅N": {"valence": 0.0, "conduction": 4.6}, "amorphous Si₃N₄": {"valence": 0.75, "conduction": 6.03}}, "TASK": {"Al₀.₂₅Ga₀.₇₅N": {"valence": 0.0, "conduction": 3.68}, "amorphous Si₃N₄": {"valence": 0.93, "conduction": 5.44}}, "r²SCAN": {"Al₀.₂₅Ga₀.₇₅N": {"valence": 0.0, "conduction": 2.9}, "amorphous Si₃N₄": {"valence": 0.87, "conduction": 4.43}}, "G₀W₀ from HSE06, in the bulk crystal, on HSE06's scale, with no like correction to the defect's levels": {"known_error": "G₀W₀'s edges aren't shown to be better than the hybrids'. It has no vertex terms or vibrations, its gap of Si is 1.41 eV, or 26% over the 1.12 measured at room temperature, and a start from r²SCAN made seven crystals' gaps 6 to 15% narrower.", "Al₀.₂₅Ga₀.₇₅N": {"valence": -0.83, "conduction": 3.66}}}, "lowest held charges as the Fermi level rises through the gap of Al₀.₂₅Ga₀.₇₅N": {"HSE06": ["+4", "+3", "0", "−1", "−2", "−3"], "HISS": ["+4", "+3", "0", "−1", "−2", "−3"], "TASK": ["+3", "0", "−1", "−2", "−3"], "r²SCAN": ["+3", "0", "−1", "−2", "−3"]}, "charge_transition_levels": [{"charges": "+4/+3", "eV": {"HSE06": 0.1, "HISS": 0.52, "TASK": -0.07}, "against Al₀.₂₅Ga₀.₇₅N": {"in the gap": ["HSE06", "HISS"], "under the valence edge": ["TASK"]}, "in_HSE06": {"both_charges_can_be_the_lowest": true, "mass_weighted_distortion_angstrom_root_u": 1.9, "from the edges of Al₀.₂₅Ga₀.₇₅N, eV": {"over_valence": 0.1, "under_conduction": 3.62}, "from the edges of amorphous Si₃N₄, eV": {"over_valence": -0.73, "under_conduction": 5.17}, "at the fixed atoms of charge +4": {"vertical_level_eV": 0.8, "relaxation_energy_eV": 0.71}, "eV in a cell of twice the area": 0.11}}, {"charges": "+3/+2", "eV": {"HSE06": 1.18, "HISS": 1.76, "TASK": 0.88, "r²SCAN": 0.56}, "against Al₀.₂₅Ga₀.₇₅N": {"in the gap": ["HSE06", "HISS", "TASK", "r²SCAN"]}, "in_HSE06": {"both_charges_can_be_the_lowest": false, "mass_weighted_distortion_angstrom_root_u": 9.8, "note": "The two charges differ in their bonds, so the distortion and any relaxation energy include that rebonding, which may have a barrier.", "from the edges of Al₀.₂₅Ga₀.₇₅N, eV": {"over_valence": 1.18, "under_conduction": 2.54}, "from the edges of amorphous Si₃N₄, eV": {"over_valence": 0.36, "under_conduction": 4.09}, "at the fixed atoms of charge +3": {"vertical_level_eV": 2.19, "relaxation_energy_eV": 1.01}, "eV in a cell of twice the area": 1.07}}, {"charges": "+3/0", "eV": {"HSE06": 1.09, "HISS": 1.36, "TASK": 0.32, "r²SCAN": 0.34}, "against Al₀.₂₅Ga₀.₇₅N": {"in the gap": ["HSE06", "HISS", "TASK", "r²SCAN"]}, "in_HSE06": {"both_charges_can_be_the_lowest": true, "mass_weighted_distortion_angstrom_root_u": 11.4, "note": "The two charges differ in their bonds, so the distortion and any relaxation energy include that rebonding, which may have a barrier.", "from the edges of Al₀.₂₅Ga₀.₇₅N, eV": {"over_valence": 1.09, "under_conduction": 2.64}, "from the edges of amorphous Si₃N₄, eV": {"over_valence": 0.26, "under_conduction": 4.19}, "eV in a cell of twice the area": 1.05}}, {"charges": "+2/+1", "eV": {"HSE06": 1.03, "HISS": 1.37, "TASK": 0.27, "r²SCAN": 0.42}, "against Al₀.₂₅Ga₀.₇₅N": {"in the gap": ["HSE06", "HISS", "TASK", "r²SCAN"]}, "in_HSE06": {"both_charges_can_be_the_lowest": false, "mass_weighted_distortion_angstrom_root_u": 5.4, "note": "The two charges differ in their bonds, so the distortion and any relaxation energy include that rebonding, which may have a barrier.", "from the edges of Al₀.₂₅Ga₀.₇₅N, eV": {"over_valence": 1.03, "under_conduction": 2.69}, "from the edges of amorphous Si₃N₄, eV": {"over_valence": 0.2, "under_conduction": 4.24}, "at the fixed atoms of charge +2": {"vertical_level_eV": 2.16, "relaxation_energy_eV": 1.14}, "at the fixed atoms of charge +1": {"vertical_level_eV": 0.39}, "eV in a cell of twice the area": 1.1}}, {"charges": "+1/0", "eV": {"HSE06": 1.05, "HISS": 0.97, "TASK": -0.18, "r²SCAN": 0.03}, "against Al₀.₂₅Ga₀.₇₅N": {"in the gap": ["HSE06", "HISS", "r²SCAN"], "under the valence edge": ["TASK"]}, "in_HSE06": {"both_charges_can_be_the_lowest": false, "mass_weighted_distortion_angstrom_root_u": 10.5, "note": "The two charges differ in their bonds, so the distortion and any relaxation energy include that rebonding, which may have a barrier.", "from the edges of Al₀.₂₅Ga₀.₇₅N, eV": {"over_valence": 1.05, "under_conduction": 2.67}, "from the edges of amorphous Si₃N₄, eV": {"over_valence": 0.22, "under_conduction": 4.22}, "at the fixed atoms of charge +1": {"vertical_level_eV": 2.93, "relaxation_energy_eV": 1.88}, "at the fixed atoms of charge 0": {"vertical_level_eV": 0.52, "relaxation_energy_eV": 0.52}, "eV in a cell of twice the area": 0.98}}, {"charges": "0/−1", "eV": {"HSE06": 1.5, "HISS": 1.78, "TASK": 1.01, "r²SCAN": 1.06}, "against Al₀.₂₅Ga₀.₇₅N": {"in the gap": ["HSE06", "HISS", "TASK", "r²SCAN"]}, "in_HSE06": {"both_charges_can_be_the_lowest": true, "mass_weighted_distortion_angstrom_root_u": 1.9, "from the edges of Al₀.₂₅Ga₀.₇₅N, eV": {"over_valence": 1.5, "under_conduction": 2.22}, "from the edges of amorphous Si₃N₄, eV": {"over_valence": 0.67, "under_conduction": 3.77}, "at the fixed atoms of charge 0": {"vertical_level_eV": 2.13, "relaxation_energy_eV": 0.63}, "at the fixed atoms of charge −1": {"vertical_level_eV": 0.99, "relaxation_energy_eV": 0.51}, "eV in a cell of twice the area": 1.51}}, {"charges": "−1/−2", "eV": {"HSE06": 1.88, "HISS": 2.35, "TASK": 1.42, "r²SCAN": 1.43}, "against Al₀.₂₅Ga₀.₇₅N": {"in the gap": ["HSE06", "HISS", "TASK", "r²SCAN"]}, "in_HSE06": {"both_charges_can_be_the_lowest": true, "mass_weighted_distortion_angstrom_root_u": 2.1, "from the edges of Al₀.₂₅Ga₀.₇₅N, eV": {"over_valence": 1.88, "under_conduction": 1.84}, "from the edges of amorphous Si₃N₄, eV": {"over_valence": 1.05, "under_conduction": 3.39}, "at the fixed atoms of charge −1": {"vertical_level_eV": 2.55, "relaxation_energy_eV": 0.68}, "at the fixed atoms of charge −2": {"vertical_level_eV": 1.24}, "eV in a cell of twice the area": 1.96}}, {"charges": "−2/−3", "eV": {"HSE06": 2.33, "HISS": 2.84, "TASK": 1.86, "r²SCAN": 1.83}, "against Al₀.₂₅Ga₀.₇₅N": {"in the gap": ["HSE06", "HISS", "TASK", "r²SCAN"]}, "in_HSE06": {"both_charges_can_be_the_lowest": true, "mass_weighted_distortion_angstrom_root_u": 2.0, "from the edges of Al₀.₂₅Ga₀.₇₅N, eV": {"over_valence": 2.33, "under_conduction": 1.39}, "from the edges of amorphous Si₃N₄, eV": {"over_valence": 1.51, "under_conduction": 2.94}, "at the fixed atoms of charge −2": {"vertical_level_eV": 3.11, "relaxation_energy_eV": 0.78}, "at the fixed atoms of charge −3": {"vertical_level_eV": 1.75, "relaxation_energy_eV": 0.58}, "eV in a cell of twice the area": 2.36}}], "U = E(q+1) + E(q−1) − 2E(q), in eV, by q": {"+3": {"HSE06": 1.09, "HISS": 1.24, "TASK": 0.95}, "+2": {"HSE06": -0.16, "HISS": -0.4, "TASK": -0.61, "r²SCAN": -0.14}, "+1": {"HSE06": 0.02, "HISS": -0.4, "TASK": -0.45, "r²SCAN": -0.4}, "0": {"HSE06": 0.45, "HISS": 0.81, "TASK": 1.19, "r²SCAN": 1.04}, "−1": {"HSE06": 0.38, "HISS": 0.57, "TASK": 0.41, "r²SCAN": 0.36}, "−2": {"HSE06": 0.46, "HISS": 0.49, "TASK": 0.44, "r²SCAN": 0.4}}, "charge_states": [{"charge": "+4", "formation_energy_eV": {"HSE06": 6.34, "HISS": 5.48}, "in_HSE06": {"net_spin_moment_mu_B": 1, "atoms": [{"atom": "N62", "bonds_angstrom": {"N70": 1.376, "Ga78": 2.07, "Ga76": 2.082, "Ga47": 2.12}, "bond_angles_degrees": [99.5, 101.7, 103.1, 106.8, 120.3, 123.1], "iao_charge": -0.51, "iao_charge_in_the_clean_stack": -0.91}, {"atom": "N103", "bonds_angstrom": {"N70": 1.265, "Ga107": 2.066, "Ga115": 2.105}, "bond_angles_degrees": [110.1, 115.9, 119.8], "iao_charge": -0.36, "iao_charge_in_the_clean_stack": -0.91}, {"atom": "N70", "bonds_angstrom": {"N103": 1.265, "N62": 1.376}, "bond_angles_degrees": [120.8], "iao_charge": 0.07, "iao_charge_in_the_clean_stack": -0.91}, {"atom": "N63", "bonds_angstrom": {"Al81": 1.891, "Ga89": 1.915, "Ga48": 1.936}, "bond_angles_degrees": [112.8, 113.7, 119.3], "iao_charge": -0.64, "iao_charge_in_the_clean_stack": -0.96}, {"atom": "Ga55", "bonds_angstrom": {"N40": 1.853, "N41": 1.875, "N43": 1.879}, "bond_angles_degrees": [118.2, 119.2, 119.4], "iao_charge": 0.89, "iao_charge_in_the_clean_stack": 0.84}, {"atom": "Ga85", "bonds_angstrom": {"N69": 1.862, "N100": 1.864, "N67": 1.867}, "bond_angles_degrees": [115.4, 116.8, 120.9], "iao_charge": 0.89, "iao_charge_in_the_clean_stack": 0.85}, {"atom": "Ga86", "bonds_angstrom": {"N68": 1.859, "N101": 1.861, "N73": 1.861}, "bond_angles_degrees": [115.9, 116.2, 122.0], "iao_charge": 0.9, "iao_charge_in_the_clean_stack": 0.85}, {"atom": "Ga108", "bonds_angstrom": {"N123": 1.851, "N96": 1.866, "N104": 1.876}, "bond_angles_degrees": [113.7, 115.9, 121.0], "iao_charge": 0.89, "iao_charge_in_the_clean_stack": 0.85}], "distances_across_the_defect_angstrom": {"N103–N70": 1.26, "N62–N70": 1.38, "N62–N103": 2.3, "N70–N63": 2.9, "N62–N63": 3.33, "N103–N63": 3.37}, "new_bonds_angstrom": {"N62–N70": 1.38, "N70–N103": 1.26}, "broken_bonds_angstrom": {"Ga55–N70": 3.75, "N70–Ga85": 3.13, "N70–Ga86": 3.84, "N103–Ga108": 2.86}, "largest_move_of_a_host_atom_angstrom": {"within 5 Å": 1.98, "beyond": 0.21}, "hirshfeld_spins": {"N63": 0.74}, "hyperfine_couplings_MHz": [{"atom": "Ga89", "isotope": "Ga-69", "isotropic": -113.1, "principal_values": [-115.3, -113.0, -110.8]}, {"atom": "Ga48", "isotope": "Ga-69", "isotropic": -104.6, "principal_values": [-110.7, -106.6, -96.4]}, {"atom": "N63", "isotope": "N-14", "isotropic": 30.6, "principal_values": [-8.0, -7.5, 107.3]}, {"atom": "Al81", "isotope": "Al-27", "isotropic": -28.3, "principal_values": [-30.2, -29.3, -25.5]}], "localised_orbitals": [{"eV": 0.66, "spin": "down", "filling": 0.0, "share_on_the_near_atoms": 0.82, "largest_shares": {"N63": 0.65}}, {"eV": 1.6, "spin": "up", "filling": 0.0, "share_on_the_near_atoms": 0.75, "largest_shares": {"N70": 0.25, "N103": 0.16, "Ga85": 0.09, "N62": 0.06}}, {"eV": 1.62, "spin": "down", "filling": 0.0, "share_on_the_near_atoms": 0.73, "largest_shares": {"N70": 0.23, "N103": 0.14, "Ga85": 0.1, "Ga86": 0.06}}], "included_correction_for_periodic_images_eV": 1.57, "near_atoms_angstrom": {"N70": [0.05, -0.65, 0.23], "N103": [0.06, -0.47, 1.48], "N62": [1.14, -1.2, -0.41], "N63": [0.53, 2.06, -0.69], "Ga47": [1.22, -1.25, -2.53], "Ga115": [-1.81, -0.54, 2.43], "Ga78": [3.1, -0.72, 0.07], "N43": [-0.05, 0.08, -3.21], "Ga48": [0.43, 1.86, -2.61], "Ga89": [-0.91, 3.12, 0.01], "Al81": [2.28, 2.33, -0.04], "Ga76": [0.87, -3.2, 0.09], "Ga107": [1.48, -1.42, 2.64], "Ga108": [0.56, 2.11, 2.59], "Ga86": [-3.39, 1.03, 0.06], "Ga85": [-2.33, -2.68, 0.09], "Ga55": [-1.83, -0.5, -3.02], "N96": [2.27, 2.27, 1.85], "N101": [-3.13, 0.74, 1.88], "N73": [-2.65, 2.58, -0.65], "N69": [-0.88, -3.6, -0.63], "N100": [-2.23, -2.35, 1.92], "N104": [-0.88, 3.11, 1.94], "N40": [-2.23, -2.29, -3.24], "N41": [-3.19, 0.77, -3.18], "N123": [0.5, 1.82, 4.42], "N68": [-4.9, 0.23, -0.68], "N67": [-4.04, -2.85, -0.64]}}, "change of HSE06's formation energy in a cell of twice the area, eV": 0.08}, {"charge": "+3", "formation_energy_eV": {"HSE06": 6.44, "HISS": 6.0, "r²SCAN": 8.32}, "in_HSE06": {"net_spin_moment_mu_B": 0, "atoms": [{"atom": "N62", "bonds_angstrom": {"N70": 1.381, "Ga76": 2.06, "Ga78": 2.061, "Ga47": 2.12}, "bond_angles_degrees": [98.4, 101.2, 103.7, 107.9, 119.9, 123.6], "iao_charge": -0.5, "iao_charge_in_the_clean_stack": -0.91}, {"atom": "N103", "bonds_angstrom": {"N70": 1.264, "Ga107": 2.049, "Ga115": 2.076}, "bond_angles_degrees": [111.6, 115.2, 119.5], "iao_charge": -0.36, "iao_charge_in_the_clean_stack": -0.91}, {"atom": "N70", "bonds_angstrom": {"N103": 1.264, "N62": 1.381}, "bond_angles_degrees": [120.5], "iao_charge": 0.1, "iao_charge_in_the_clean_stack": -0.91}, {"atom": "N63", "bonds_angstrom": {"Al81": 1.817, "Ga89": 1.848, "Ga48": 1.866}, "bond_angles_degrees": [108.8, 109.7, 115.8], "iao_charge": -1.0, "iao_charge_in_the_clean_stack": -0.96}, {"atom": "Ga55", "bonds_angstrom": {"N40": 1.861, "N43": 1.871, "N41": 1.878}, "bond_angles_degrees": [118.5, 118.5, 119.4], "iao_charge": 0.89, "iao_charge_in_the_clean_stack": 0.84}, {"atom": "Ga85", "bonds_angstrom": {"N69": 1.858, "N100": 1.866, "N67": 1.87}, "bond_angles_degrees": [115.7, 116.2, 120.7], "iao_charge": 0.89, "iao_charge_in_the_clean_stack": 0.85}, {"atom": "Ga86", "bonds_angstrom": {"N73": 1.856, "N68": 1.864, "N101": 1.866}, "bond_angles_degrees": [115.2, 116.3, 122.4], "iao_charge": 0.9, "iao_charge_in_the_clean_stack": 0.85}, {"atom": "Ga108", "bonds_angstrom": {"N96": 1.863, "N123": 1.867, "N104": 1.874}, "bond_angles_degrees": [112.7, 114.9, 121.7], "iao_charge": 0.9, "iao_charge_in_the_clean_stack": 0.85}], "distances_across_the_defect_angstrom": {"N103–N70": 1.26, "N62–N70": 1.38, "N62–N103": 2.3, "N70–N63": 2.81, "N62–N63": 3.22, "N103–N63": 3.25}, "new_bonds_angstrom": {"N62–N70": 1.38, "N70–N103": 1.26}, "broken_bonds_angstrom": {"Ga55–N70": 3.74, "N70–Ga85": 3.07, "N70–Ga86": 3.84, "N103–Ga108": 2.86}, "largest_move_of_a_host_atom_angstrom": {"within 5 Å": 1.97, "beyond": 0.19}, "localised_orbitals": [{"eV": 2.02, "spin": "both", "filling": 0.0, "share_on_the_near_atoms": 0.7, "largest_shares": {"N70": 0.2, "Ga85": 0.12, "N103": 0.11, "Ga86": 0.08}}, {"eV": 2.27, "spin": "both", "filling": 0.0, "share_on_the_near_atoms": 0.7, "largest_shares": {"N70": 0.19, "N103": 0.11, "Ga86": 0.1, "Ga55": 0.08}}], "included_correction_for_periodic_images_eV": 0.84, "near_atoms_angstrom": {"N70": [0.03, -0.7, 0.25], "N103": [0.05, -0.51, 1.49], "N62": [1.14, -1.22, -0.4], "N63": [0.5, 1.92, -0.62], "Ga47": [1.21, -1.24, -2.52], "Ga115": [-1.81, -0.54, 2.42], "Ga48": [0.44, 1.86, -2.49], "Ga78": [3.08, -0.71, 0.07], "Ga89": [-0.83, 3.06, -0.02], "Al81": [2.18, 2.32, -0.07], "N43": [-0.05, 0.08, -3.21], "Ga76": [0.87, -3.21, 0.09], "Ga107": [1.48, -1.42, 2.64], "Ga108": [0.56, 2.1, 2.56], "Ga85": [-2.32, -2.67, 0.09], "Ga55": [-1.81, -0.49, -3.0], "Ga86": [-3.39, 1.04, 0.05], "N96": [2.27, 2.28, 1.84], "N101": [-3.13, 0.74, 1.88], "N69": [-0.89, -3.6, -0.63], "N73": [-2.65, 2.6, -0.64], "N100": [-2.24, -2.35, 1.93], "N104": [-0.88, 3.13, 1.93], "N40": [-2.23, -2.29, -3.24], "N41": [-3.19, 0.77, -3.17], "N123": [0.5, 1.82, 4.4], "N68": [-4.9, 0.24, -0.68], "N67": [-4.04, -2.84, -0.64]}}, "change of HSE06's formation energy in a cell of twice the area, eV": 0.09, "higher_forms_without_the_electronic_search": {"r²SCAN": [{"eV_higher": 0.09, "net_spin_moment_mu_B": 0, "new_bonds_angstrom": {"N62–N70": 1.42, "N62–N103": 1.27}, "broken_bonds_angstrom": {"Ga47–N62": 3.63, "N62–Ga76": 3.05, "N62–Ga78": 3.72, "N103–Ga108": 2.84}}, {"eV_higher": 0.19, "net_spin_moment_mu_B": 0, "new_bonds_angstrom": {"N62–N63": 1.43, "N62–N103": 1.27}, "broken_bonds_angstrom": {"Ga47–N62": 3.67, "N62–Ga76": 3.77, "N62–Ga78": 3.02, "N103–Ga115": 2.77}}, {"eV_higher": 0.42, "net_spin_moment_mu_B": 0, "new_bonds_angstrom": {"N62–N63": 1.58, "N62–N70": 1.58, "N62–N103": 1.55}, "broken_bonds_angstrom": {"Ga47–N62": 3.6, "N62–Ga76": 3.65, "N62–Ga78": 3.59}}, {"eV_higher": 0.52, "net_spin_moment_mu_B": 0, "new_bonds_angstrom": {"N62–N70": 1.37, "N63–N70": 1.41, "N70–N103": 1.32}, "broken_bonds_angstrom": {"Ga55–N70": 3.74, "N70–Ga85": 3.76, "N70–Ga86": 3.72, "N103–Ga115": 2.59}}, {"eV_higher": 0.69, "net_spin_moment_mu_B": 0, "new_bonds_angstrom": {"Ga48–Ga89": 2.81, "N62–N63": 1.39, "N63–N70": 1.4, "N63–N103": 1.32}, "broken_bonds_angstrom": {"Ga48–N63": 3.67, "N63–Al81": 3.88, "N63–Ga89": 3.7, "N103–Ga108": 2.68}}]}}, {"charge": "+2", "formation_energy_eV": {"HSE06": 7.62, "HISS": 7.76, "r²SCAN": 8.88}, "in_HSE06": {"net_spin_moment_mu_B": 1, "atoms": [{"atom": "N62", "bonds_angstrom": {"N70": 1.421, "Ga78": 2.064, "Ga47": 2.13, "Ga76": 2.183}, "bond_angles_degrees": [96.5, 102.1, 102.4, 106.7, 122.5, 123.4], "iao_charge": -0.53, "iao_charge_in_the_clean_stack": -0.91}, {"atom": "N103", "bonds_angstrom": {"N70": 1.417, "Ga108": 2.058, "Ga107": 2.116, "Ga115": 2.198}, "bond_angles_degrees": [100.3, 101.7, 104.7, 110.7, 113.3, 124.0], "iao_charge": -0.53, "iao_charge_in_the_clean_stack": -0.91}, {"atom": "N70", "bonds_angstrom": {"N103": 1.417, "N62": 1.421, "N63": 1.447}, "bond_angles_degrees": [117.8, 118.1, 119.0], "iao_charge": 0.27, "iao_charge_in_the_clean_stack": -0.91}, {"atom": "N63", "bonds_angstrom": {"N70": 1.447, "Al81": 2.008, "Ga48": 2.107, "Ga89": 2.191}, "bond_angles_degrees": [95.0, 101.9, 104.1, 110.1, 121.3, 121.6], "iao_charge": -0.58, "iao_charge_in_the_clean_stack": -0.96}, {"atom": "Ga55", "bonds_angstrom": {"N40": 1.94, "N41": 1.949, "N43": 1.974}, "bond_angles_degrees": [106.5, 106.8, 110.1], "iao_charge": 0.64, "iao_charge_in_the_clean_stack": 0.84}, {"atom": "Ga85", "bonds_angstrom": {"N67": 1.936, "N100": 1.946, "N69": 1.949}, "bond_angles_degrees": [103.7, 109.3, 111.3], "iao_charge": 0.67, "iao_charge_in_the_clean_stack": 0.85}, {"atom": "Ga86", "bonds_angstrom": {"N68": 1.932, "N101": 1.943, "N73": 1.955}, "bond_angles_degrees": [102.9, 107.7, 111.2], "iao_charge": 0.66, "iao_charge_in_the_clean_stack": 0.85}], "distances_across_the_defect_angstrom": {"N103–N70": 1.42, "N62–N70": 1.42, "N70–N63": 1.45, "N62–N103": 2.43, "N103–N63": 2.45, "N62–N63": 2.47}, "new_bonds_angstrom": {"N62–N70": 1.42, "N63–N70": 1.45, "N70–N103": 1.42}, "broken_bonds_angstrom": {"Ga55–N70": 3.63, "N70–Ga85": 3.66, "N70–Ga86": 3.61}, "largest_move_of_a_host_atom_angstrom": {"within 5 Å": 2.42, "beyond": 0.1}, "hirshfeld_spins": {"N70": 0.43, "N62": 0.11, "N103": 0.11, "N63": 0.1}, "hyperfine_couplings_MHz": [{"atom": "N70", "isotope": "N-14", "isotropic": 66.7, "principal_values": [35.0, 35.1, 130.1]}, {"atom": "Ga78", "isotope": "Ga-69", "isotropic": 85.4, "principal_values": [72.2, 73.3, 110.7]}, {"atom": "Ga115", "isotope": "Ga-69", "isotropic": 65.0, "principal_values": [55.3, 55.6, 84.1]}, {"atom": "N62", "isotope": "N-14", "isotropic": 5.2, "principal_values": [-1.2, -0.6, 17.4]}], "localised_orbitals": [{"eV": 1.98, "spin": "down", "filling": 0.0, "share_on_the_near_atoms": 0.83, "largest_shares": {"N70": 0.37, "N103": 0.1, "N62": 0.1, "N63": 0.09}}], "included_correction_for_periodic_images_eV": 0.42, "near_atoms_angstrom": {"N70": [0.46, 0.14, 0.18], "N62": [1.16, -0.94, -0.43], "N103": [0.18, 0.06, 1.57], "N63": [0.54, 1.46, -0.42], "Ga115": [-1.77, -0.5, 2.41], "Ga48": [0.43, 1.72, -2.5], "Ga47": [1.22, -1.22, -2.54], "Ga76": [0.82, -3.03, 0.08], "Ga108": [0.53, 1.87, 2.48], "Ga89": [-0.91, 3.03, 0.05], "N43": [-0.13, 0.02, -3.16], "Ga86": [-3.11, 0.66, -0.11], "Ga55": [-1.9, -0.56, -2.49], "Ga78": [3.15, -0.69, 0.03], "Ga85": [-2.29, -2.27, -0.1], "Ga107": [1.44, -1.3, 2.59], "Al81": [2.32, 2.29, 0.01], "N100": [-2.19, -2.28, 1.85], "N73": [-2.63, 2.48, -0.62], "N101": [-3.11, 0.74, 1.83], "N69": [-0.91, -3.54, -0.63], "N41": [-3.2, 0.73, -3.15], "N40": [-2.24, -2.31, -3.26], "N68": [-4.9, 0.22, -0.68], "N67": [-4.05, -2.87, -0.65]}}, "change of HSE06's formation energy in a cell of twice the area, eV": -0.02, "higher_forms_without_the_electronic_search": {"r²SCAN": [{"eV_higher": 0.08, "net_spin_moment_mu_B": 1, "new_bonds_angstrom": {"N62–N70": 1.44, "N63–N70": 1.47, "N70–N103": 1.43}, "broken_bonds_angstrom": {"Ga55–N70": 3.59, "N70–Ga85": 3.63, "N70–Ga86": 3.58}}, {"eV_higher": 0.12, "net_spin_moment_mu_B": 1, "new_bonds_angstrom": {"N62–N70": 1.47, "N62–N103": 1.43}, "broken_bonds_angstrom": {"Ga47–N62": 3.63, "N62–Ga76": 2.97, "N62–Ga78": 3.62}}, {"eV_higher": 0.35, "net_spin_moment_mu_B": 1, "new_bonds_angstrom": {"Ga48–Ga89": 2.8, "N62–N63": 1.44, "N63–N70": 1.46, "N63–N103": 1.44}, "broken_bonds_angstrom": {"Ga48–N63": 3.52, "N63–Al81": 3.73, "N63–Ga89": 3.55}}, {"eV_higher": 0.46, "net_spin_moment_mu_B": 1, "new_bonds_angstrom": {"N62–N63": 1.57, "N62–N70": 1.57, "N62–N103": 1.54}, "broken_bonds_angstrom": {"Ga47–N62": 3.41, "N62–Ga76": 3.47, "N62–Ga78": 3.43}}, {"eV_higher": 0.52, "net_spin_moment_mu_B": 1, "new_bonds_angstrom": {"N62–N70": 1.25}, "broken_bonds_angstrom": {"N62–Ga78": 3.38, "N70–Ga86": 3.33}}, {"eV_higher": 0.62, "net_spin_moment_mu_B": 1, "new_bonds_angstrom": {"N62–N103": 1.44, "N63–N103": 1.48, "N70–N103": 1.46}, "broken_bonds_angstrom": {"N103–Ga107": 3.55, "N103–Ga108": 3.41, "N103–Ga115": 3.39}}]}}, {"charge": "+1", "formation_energy_eV": {"HSE06": 8.65, "HISS": 9.13, "r²SCAN": 9.3}, "in_HSE06": {"net_spin_moment_mu_B": 0, "atoms": [{"atom": "N62", "bonds_angstrom": {"N70": 1.377, "Ga78": 2.034, "Ga76": 2.061, "Ga47": 2.133}, "bond_angles_degrees": [101.6, 102.2, 103.0, 109.9, 118.2, 120.4], "iao_charge": -0.51, "iao_charge_in_the_clean_stack": -0.91}, {"atom": "N103", "bonds_angstrom": {"N70": 1.28, "Ga107": 2.001, "Ga115": 2.119}, "bond_angles_degrees": [112.0, 113.7, 118.8], "iao_charge": -0.4, "iao_charge_in_the_clean_stack": -0.91}, {"atom": "N70", "bonds_angstrom": {"N103": 1.28, "N62": 1.377}, "bond_angles_degrees": [120.6], "iao_charge": 0.1, "iao_charge_in_the_clean_stack": -0.91}, {"atom": "N63", "bonds_angstrom": {"Al81": 1.812, "Ga89": 1.854, "Ga48": 1.866}, "bond_angles_degrees": [108.2, 111.0, 118.8], "iao_charge": -0.99, "iao_charge_in_the_clean_stack": -0.96}, {"atom": "Ga55", "bonds_angstrom": {"N40": 1.955, "N41": 1.957, "N43": 1.972}, "bond_angles_degrees": [106.9, 107.5, 109.0], "iao_charge": 0.66, "iao_charge_in_the_clean_stack": 0.84}, {"atom": "Ga85", "bonds_angstrom": {"N67": 1.944, "N69": 1.949, "N100": 1.963}, "bond_angles_degrees": [102.5, 107.6, 110.3], "iao_charge": 0.66, "iao_charge_in_the_clean_stack": 0.85}, {"atom": "Ga86", "bonds_angstrom": {"N68": 1.949, "N73": 1.957, "N101": 1.96}, "bond_angles_degrees": [103.4, 106.4, 111.1], "iao_charge": 0.67, "iao_charge_in_the_clean_stack": 0.85}, {"atom": "Ga108", "bonds_angstrom": {"N96": 1.869, "N104": 1.877, "N123": 1.887}, "bond_angles_degrees": [111.1, 112.5, 121.5], "iao_charge": 0.9, "iao_charge_in_the_clean_stack": 0.85}], "distances_across_the_defect_angstrom": {"N103–N70": 1.28, "N62–N70": 1.38, "N62–N103": 2.31, "N70–N63": 2.7, "N62–N63": 3.24, "N103–N63": 3.25}, "new_bonds_angstrom": {"N62–N70": 1.38, "N70–N103": 1.28}, "broken_bonds_angstrom": {"Ga55–N70": 3.43, "N70–Ga85": 2.99, "N70–Ga86": 3.5, "N103–Ga108": 2.67}, "largest_move_of_a_host_atom_angstrom": {"within 5 Å": 2.09, "beyond": 0.08}, "localised_orbitals": [{"eV": 0.49, "spin": "both", "filling": 1.0, "share_on_the_near_atoms": 0.53, "largest_shares": {"N63": 0.15, "N70": 0.09, "Ga86": 0.07, "N7": 0.06}}, {"eV": 2.73, "spin": "both", "filling": 0.0, "share_on_the_near_atoms": 0.81, "largest_shares": {"N70": 0.34, "N103": 0.18, "Ga108": 0.08, "N62": 0.08}}], "included_correction_for_periodic_images_eV": 0.07, "near_atoms_angstrom": {"N70": [0.15, -0.54, 0.28], "N103": [0.15, -0.42, 1.56], "N62": [1.19, -1.19, -0.35], "N63": [0.52, 1.97, -0.61], "Ga47": [1.2, -1.22, -2.49], "Ga115": [-1.78, -0.52, 2.42], "Ga48": [0.43, 1.84, -2.47], "N43": [-0.12, 0.06, -3.12], "Ga55": [-1.89, -0.52, -2.47], "Ga86": [-3.1, 0.68, -0.13], "Ga85": [-2.28, -2.23, -0.1], "Ga89": [-0.86, 3.08, -0.04], "Ga78": [3.12, -0.7, 0.07], "Al81": [2.21, 2.33, -0.06], "Ga108": [0.55, 2.05, 2.51], "Ga76": [0.85, -3.17, 0.09], "Ga107": [1.51, -1.42, 2.63], "N101": [-3.1, 0.73, 1.83], "N69": [-0.91, -3.51, -0.63], "N100": [-2.2, -2.3, 1.86], "N73": [-2.64, 2.52, -0.63], "N96": [2.28, 2.28, 1.85], "N104": [-0.87, 3.12, 1.93], "N40": [-2.24, -2.27, -3.25], "N41": [-3.21, 0.76, -3.15], "N123": [0.51, 1.82, 4.38], "N68": [-4.91, 0.23, -0.67], "N67": [-4.04, -2.86, -0.64]}}, "change of HSE06's formation energy in a cell of twice the area, eV": 0.05, "higher_forms_without_the_electronic_search": {"HSE06": [{"eV_higher": 0.24, "net_spin_moment_mu_B": 4}], "r²SCAN": [{"eV_higher": 0.24, "net_spin_moment_mu_B": 0, "new_bonds_angstrom": {"N62–N70": 1.53, "N63–N70": 1.62, "N70–N103": 1.55}, "broken_bonds_angstrom": {"Ga55–N70": 3.35, "N70–Ga85": 3.39, "N70–Ga86": 3.35}}, {"eV_higher": 0.57, "net_spin_moment_mu_B": 0, "new_bonds_angstrom": {"Ga48–Ga89": 2.77, "N62–N63": 1.53, "N63–N70": 1.59, "N63–N103": 1.56}, "broken_bonds_angstrom": {"Ga48–N63": 3.28, "N63–Al81": 3.49, "N63–Ga89": 3.32}}, {"eV_higher": 0.65, "net_spin_moment_mu_B": 2, "new_bonds_angstrom": {"N62–N63": 1.47, "N62–N103": 1.43}, "broken_bonds_angstrom": {"Ga47–N62": 3.46, "N62–Ga76": 3.49, "N62–Ga78": 2.8}}, {"eV_higher": 0.75, "net_spin_moment_mu_B": 0, "new_bonds_angstrom": {"N62–N103": 1.53, "N63–N103": 1.62, "N70–N103": 1.56}, "broken_bonds_angstrom": {"N103–Ga107": 3.36, "N103–Ga108": 3.24, "N103–Ga115": 3.19}}]}}, {"charge": "0", "formation_energy_eV": {"HSE06": 9.69, "HISS": 10.09, "r²SCAN": 9.33}, "in_HSE06": {"net_spin_moment_mu_B": 3, "atoms": [{"atom": "N62", "bonds_angstrom": {"Ga76": 1.918, "Ga78": 1.923, "Ga47": 1.926}, "bond_angles_degrees": [112.7, 114.5, 115.4], "iao_charge": -0.65, "iao_charge_in_the_clean_stack": -0.91}, {"atom": "N103", "bonds_angstrom": {"Ga115": 1.925, "Ga108": 1.932, "Ga107": 1.939}, "bond_angles_degrees": [115.0, 115.4, 116.2], "iao_charge": -0.66, "iao_charge_in_the_clean_stack": -0.91}, {"atom": "N70", "bonds_angstrom": {"Ga55": 1.915, "Ga86": 1.919, "Ga85": 1.92}, "bond_angles_degrees": [113.2, 114.3, 116.1], "iao_charge": -0.66, "iao_charge_in_the_clean_stack": -0.91}, {"atom": "N63", "bonds_angstrom": {"Al81": 1.876, "Ga48": 1.911, "Ga89": 1.915}, "bond_angles_degrees": [112.5, 112.5, 118.3], "iao_charge": -0.73, "iao_charge_in_the_clean_stack": -0.96}], "distances_across_the_defect_angstrom": {"N62–N103": 3.4, "N103–N63": 3.46, "N62–N70": 3.49, "N103–N70": 3.5, "N62–N63": 3.52, "N70–N63": 3.58}, "largest_move_of_a_host_atom_angstrom": {"within 5 Å": 0.27, "beyond": 0.03}, "hirshfeld_spins": {"N62": 0.62, "N70": 0.61, "N103": 0.6, "N63": 0.57}, "hyperfine_couplings_MHz": [{"atom": "N62", "isotope": "N-14", "isotropic": 13.1, "principal_values": [2.3, 2.3, 34.7]}, {"atom": "N70", "isotope": "N-14", "isotropic": 12.7, "principal_values": [2.0, 2.1, 34.2]}, {"atom": "N103", "isotope": "N-14", "isotropic": 12.7, "principal_values": [2.1, 2.2, 33.7]}, {"atom": "N63", "isotope": "N-14", "isotropic": 11.8, "principal_values": [1.7, 1.8, 31.9]}], "localised_orbitals": [{"eV": 0.69, "spin": "down", "filling": 1.0, "share_on_the_near_atoms": 0.67, "largest_shares": {"N63": 0.16, "N103": 0.15, "N70": 0.14, "N62": 0.13}}, {"eV": 1.91, "spin": "down", "filling": 0.0, "share_on_the_near_atoms": 0.83, "largest_shares": {"N63": 0.42, "N70": 0.27}}, {"eV": 2.02, "spin": "down", "filling": 0.0, "share_on_the_near_atoms": 0.81, "largest_shares": {"N103": 0.32, "N70": 0.26, "N63": 0.1, "N62": 0.06}}, {"eV": 2.15, "spin": "down", "filling": 0.0, "share_on_the_near_atoms": 0.82, "largest_shares": {"N62": 0.47, "N103": 0.21}}], "included_correction_for_periodic_images_eV": 0.0, "near_atoms_angstrom": {"N62": [1.42, -1.41, -0.66], "N103": [0.02, -0.02, 2.12], "N63": [0.52, 1.99, -0.65], "N70": [-1.97, -0.58, -0.71], "Ga115": [-1.8, -0.51, 2.49], "Ga108": [0.47, 1.82, 2.49], "Ga47": [1.29, -1.27, -2.58], "Ga48": [0.46, 1.8, -2.55], "Ga78": [3.08, -0.73, 0.02], "Ga55": [-1.78, -0.52, -2.61], "Ga89": [-0.9, 3.09, 0.02], "Ga76": [0.86, -3.1, 0.06], "N43": [-0.02, 0.05, -3.22], "Al81": [2.26, 2.3, -0.02], "Ga86": [-3.13, 0.78, -0.01], "Ga85": [-2.23, -2.35, 0.0], "Ga107": [1.37, -1.32, 2.62]}}, "change of HSE06's formation energy in a cell of twice the area, eV": -0.01, "higher_forms_without_the_electronic_search": {"HSE06": [{"eV_higher": 0.05, "net_spin_moment_mu_B": 1}], "r²SCAN": [{"eV_higher": 0.13, "net_spin_moment_mu_B": 1}, {"eV_higher": 1.24, "net_spin_moment_mu_B": 1, "new_bonds_angstrom": {"N62–N70": 1.45, "N70–N103": 1.46}, "broken_bonds_angstrom": {"Ga55–N70": 3.37, "N70–Ga85": 2.86, "N70–Ga86": 3.39}}, {"eV_higher": 1.58, "net_spin_moment_mu_B": 1, "new_bonds_angstrom": {"Ga47–Ga76": 2.83, "N62–N63": 1.47, "N62–N103": 1.45}, "broken_bonds_angstrom": {"Ga47–N62": 3.34, "N62–Ga76": 3.38, "N62–Ga78": 2.76}}]}}, {"charge": "−1", "formation_energy_eV": {"HSE06": 11.19, "HISS": 11.87, "r²SCAN": 10.39}, "in_HSE06": {"net_spin_moment_mu_B": 2, "atoms": [{"atom": "N62", "bonds_angstrom": {"Ga76": 1.922, "Ga78": 1.928, "Ga47": 1.935}, "bond_angles_degrees": [113.7, 115.6, 117.8], "iao_charge": -0.58, "iao_charge_in_the_clean_stack": -0.91}, {"atom": "N103", "bonds_angstrom": {"Ga115": 1.933, "Ga108": 1.94, "Ga107": 1.944}, "bond_angles_degrees": [116.4, 117.0, 117.8], "iao_charge": -0.59, "iao_charge_in_the_clean_stack": -0.91}, {"atom": "N70", "bonds_angstrom": {"Ga85": 1.858, "Ga55": 1.864, "Ga86": 1.868}, "bond_angles_degrees": [110.1, 112.3, 114.8], "iao_charge": -0.9, "iao_charge_in_the_clean_stack": -0.91}, {"atom": "N63", "bonds_angstrom": {"Al81": 1.81, "Ga89": 1.862, "Ga48": 1.864}, "bond_angles_degrees": [109.7, 111.1, 117.8], "iao_charge": -0.97, "iao_charge_in_the_clean_stack": -0.96}], "distances_across_the_defect_angstrom": {"N103–N63": 3.45, "N62–N70": 3.47, "N103–N70": 3.48, "N70–N63": 3.5, "N62–N103": 3.51, "N62–N63": 3.52}, "largest_move_of_a_host_atom_angstrom": {"within 5 Å": 0.29, "beyond": 0.03}, "hirshfeld_spins": {"N62": 0.74, "N103": 0.73}, "hyperfine_couplings_MHz": [{"atom": "N62", "isotope": "N-14", "isotropic": 18.9, "principal_values": [-0.5, -0.3, 57.3]}, {"atom": "N103", "isotope": "N-14", "isotropic": 18.4, "principal_values": [-0.8, -0.5, 56.5]}, {"atom": "N70", "isotope": "N-14", "isotropic": 4.0, "principal_values": [2.2, 2.4, 7.3]}, {"atom": "N63", "isotope": "N-14", "isotropic": 3.6, "principal_values": [1.8, 2.1, 6.9]}], "localised_orbitals": [{"eV": 0.61, "spin": "down", "filling": 1.0, "share_on_the_near_atoms": 0.39, "largest_shares": {"N63": 0.18, "N5": 0.14, "N70": 0.1, "N1": 0.06}}, {"eV": 1.0, "spin": "up", "filling": 1.0, "share_on_the_near_atoms": 0.7, "largest_shares": {"N63": 0.3, "N70": 0.29, "N5": 0.05}}, {"eV": 1.23, "spin": "down", "filling": 1.0, "share_on_the_near_atoms": 0.77, "largest_shares": {"N63": 0.34, "N70": 0.32}}, {"eV": 2.4, "spin": "down", "filling": 0.0, "share_on_the_near_atoms": 0.8, "largest_shares": {"N103": 0.44, "N62": 0.18}}, {"eV": 2.78, "spin": "down", "filling": 0.0, "share_on_the_near_atoms": 0.82, "largest_shares": {"N62": 0.5, "N103": 0.22}}], "included_correction_for_periodic_images_eV": 0.12, "near_atoms_angstrom": {"N70": [-1.9, -0.58, -0.66], "N63": [0.53, 1.94, -0.6], "N62": [1.46, -1.45, -0.68], "N103": [0.02, -0.02, 2.19], "Ga48": [0.46, 1.8, -2.46], "Ga115": [-1.83, -0.51, 2.47], "Ga108": [0.47, 1.84, 2.47], "Ga55": [-1.78, -0.52, -2.52], "Ga47": [1.28, -1.26, -2.6], "Ga89": [-0.85, 3.05, -0.01], "Ga86": [-3.08, 0.73, -0.05], "Ga78": [3.1, -0.71, 0.02], "Al81": [2.21, 2.31, -0.04], "Ga85": [-2.24, -2.29, -0.03], "N43": [-0.03, 0.05, -3.21], "Ga76": [0.85, -3.12, 0.05], "Ga107": [1.39, -1.34, 2.63]}}, "change of HSE06's formation energy in a cell of twice the area, eV": 0.0, "higher_forms_without_the_electronic_search": {"r²SCAN": [{"eV_higher": 0.62, "net_spin_moment_mu_B": 0}]}}, {"charge": "−2", "formation_energy_eV": {"HSE06": 13.07, "HISS": 14.22, "r²SCAN": 11.82}, "in_HSE06": {"net_spin_moment_mu_B": 1, "atoms": [{"atom": "N62", "bonds_angstrom": {"Ga76": 1.924, "Ga78": 1.929, "Ga47": 1.93}, "bond_angles_degrees": [114.5, 116.3, 117.5], "iao_charge": -0.57, "iao_charge_in_the_clean_stack": -0.91}, {"atom": "N103", "bonds_angstrom": {"Ga107": 1.86, "Ga115": 1.869, "Ga108": 1.873}, "bond_angles_degrees": [117.3, 119.7, 120.2], "iao_charge": -0.92, "iao_charge_in_the_clean_stack": -0.91}, {"atom": "N70", "bonds_angstrom": {"Ga55": 1.848, "Ga85": 1.853, "Ga86": 1.862}, "bond_angles_degrees": [111.5, 113.7, 114.6], "iao_charge": -0.91, "iao_charge_in_the_clean_stack": -0.91}, {"atom": "N63", "bonds_angstrom": {"Al81": 1.805, "Ga48": 1.848, "Ga89": 1.856}, "bond_angles_degrees": [111.1, 112.5, 117.7], "iao_charge": -0.98, "iao_charge_in_the_clean_stack": -0.96}], "distances_across_the_defect_angstrom": {"N62–N70": 3.5, "N70–N63": 3.54, "N62–N63": 3.56, "N103–N63": 3.62, "N62–N103": 3.64, "N103–N70": 3.65}, "largest_move_of_a_host_atom_angstrom": {"within 5 Å": 0.45, "beyond": 0.14}, "hirshfeld_spins": {"N62": 0.75}, "hyperfine_couplings_MHz": [{"atom": "N62", "isotope": "N-14", "isotropic": 38.0, "principal_values": [-1.0, -0.9, 115.9]}, {"atom": "Ga47", "isotope": "Ga-69", "isotropic": -106.4, "principal_values": [-112.6, -108.2, -98.5]}, {"atom": "Ga76", "isotope": "Ga-69", "isotropic": -107.0, "principal_values": [-108.3, -108.0, -104.7]}, {"atom": "Ga78", "isotope": "Ga-69", "isotropic": -104.8, "principal_values": [-106.1, -106.0, -102.4]}], "localised_orbitals": [{"eV": 1.35, "spin": "up", "filling": 1.0, "share_on_the_near_atoms": 0.7, "largest_shares": {"N103": 0.34, "N70": 0.23, "N63": 0.06}}, {"eV": 1.4, "spin": "up", "filling": 1.0, "share_on_the_near_atoms": 0.75, "largest_shares": {"N63": 0.38, "N70": 0.2, "N103": 0.07}}, {"eV": 1.41, "spin": "down", "filling": 1.0, "share_on_the_near_atoms": 0.7, "largest_shares": {"N103": 0.38, "N70": 0.16, "N63": 0.09}}, {"eV": 1.47, "spin": "down", "filling": 1.0, "share_on_the_near_atoms": 0.77, "largest_shares": {"N63": 0.35, "N70": 0.28}}, {"eV": 2.95, "spin": "down", "filling": 0.0, "share_on_the_near_atoms": 0.83, "largest_shares": {"N62": 0.68}}], "included_correction_for_periodic_images_eV": 0.41, "near_atoms_angstrom": {"N70": [-1.92, -0.58, -0.68], "N63": [0.53, 1.97, -0.63], "N62": [1.47, -1.46, -0.69], "N103": [0.03, -0.03, 2.34], "Ga108": [0.46, 1.79, 2.47], "Ga115": [-1.77, -0.5, 2.48], "Ga48": [0.46, 1.81, -2.47], "Ga55": [-1.79, -0.52, -2.53], "Ga47": [1.27, -1.26, -2.59], "Ga89": [-0.85, 3.04, 0.0], "Ga86": [-3.08, 0.73, -0.04], "Ga78": [3.1, -0.71, 0.03], "Al81": [2.2, 2.31, -0.03], "Ga85": [-2.23, -2.28, -0.02], "N43": [-0.03, 0.05, -3.22], "Ga76": [0.85, -3.12, 0.07], "Ga107": [1.35, -1.31, 2.63]}}, "change of HSE06's formation energy in a cell of twice the area, eV": 0.08}, {"charge": "−3", "formation_energy_eV": {"HSE06": 15.4, "HISS": 17.07, "r²SCAN": 13.65}, "in_HSE06": {"net_spin_moment_mu_B": 0, "atoms": [{"atom": "N62", "bonds_angstrom": {"Ga76": 1.845, "Ga78": 1.851, "Ga47": 1.851}, "bond_angles_degrees": [111.9, 113.7, 115.8], "iao_charge": -0.92, "iao_charge_in_the_clean_stack": -0.91}, {"atom": "N103", "bonds_angstrom": {"Ga107": 1.871, "Ga115": 1.877, "Ga108": 1.88, "Ga148": 2.219}, "bond_angles_degrees": [88.3, 88.5, 89.0, 118.4, 120.5, 120.9], "iao_charge": -0.91, "iao_charge_in_the_clean_stack": -0.91}, {"atom": "N70", "bonds_angstrom": {"Ga55": 1.844, "Ga85": 1.847, "Ga86": 1.849}, "bond_angles_degrees": [112.7, 113.4, 116.4], "iao_charge": -0.92, "iao_charge_in_the_clean_stack": -0.91}, {"atom": "N63", "bonds_angstrom": {"Al81": 1.801, "Ga48": 1.845, "Ga89": 1.845}, "bond_angles_degrees": [111.9, 112.1, 119.3], "iao_charge": -0.99, "iao_charge_in_the_clean_stack": -0.96}], "distances_across_the_defect_angstrom": {"N62–N70": 3.47, "N62–N63": 3.52, "N70–N63": 3.57, "N62–N103": 3.68, "N103–N63": 3.73, "N103–N70": 3.76}, "new_bonds_angstrom": {"N103–Ga148": 2.22}, "largest_move_of_a_host_atom_angstrom": {"within 5 Å": 0.57, "beyond": 0.19}, "localised_orbitals": [{"eV": 1.55, "spin": "both", "filling": 1.0, "share_on_the_near_atoms": 0.65, "largest_shares": {"N103": 0.27, "N70": 0.14, "N63": 0.11, "N62": 0.07}}, {"eV": 1.81, "spin": "both", "filling": 1.0, "share_on_the_near_atoms": 0.8, "largest_shares": {"N63": 0.37, "N70": 0.27}}, {"eV": 1.97, "spin": "both", "filling": 1.0, "share_on_the_near_atoms": 0.77, "largest_shares": {"N62": 0.45, "N70": 0.15, "N63": 0.08}}], "included_correction_for_periodic_images_eV": 0.92, "near_atoms_angstrom": {"N62": [1.41, -1.4, -0.64], "N70": [-1.96, -0.57, -0.68], "N63": [0.52, 2.0, -0.62], "N103": [0.02, -0.02, 2.47], "Ga47": [1.29, -1.27, -2.48], "Ga48": [0.46, 1.79, -2.46], "Ga108": [0.46, 1.81, 2.47], "Ga115": [-1.79, -0.5, 2.48], "Ga55": [-1.78, -0.51, -2.51], "Ga78": [3.03, -0.76, 0.0], "Ga76": [0.89, -3.04, 0.03], "Ga85": [-2.21, -2.28, -0.02], "Ga89": [-0.86, 3.06, 0.0], "Al81": [2.2, 2.3, -0.04], "Ga86": [-3.1, 0.74, -0.03], "N43": [-0.02, 0.05, -3.21], "Ga107": [1.36, -1.32, 2.6], "Ga148": [-0.03, 0.07, 4.69]}}, "change of HSE06's formation energy in a cell of twice the area, eV": 0.11}], "charges_tried_and_not_held": {"r²SCAN": {"+4": "a hole lay in the stack's own filled states, wholly or in part"}}, "agreement_of_the_functionals": {"formation_energies_of_one_sign": "8 of 8"}, "run_times": ["r²SCAN relaxation in our DFT code, 65 runs (291 to 292 atoms): 58 to 1,695 s each on 16 vCPUs (AMD EPYC, AMD EPYC 9755, Intel Xeon).", "search of the defect's forms with the learned potential PET-MAD, 2 runs (291 atoms): 382 to 477 s each on 16 vCPUs (AMD EPYC).", "r²SCAN single point with a search for lower states in our DFT code, 11 runs (291 to 292 atoms): 137 to 817 s each on 16 vCPUs (AMD EPYC, Intel Xeon).", "r²SCAN rough single points on the proposed forms in our DFT code, 4 runs (291 atoms): 139 to 254 s each on 16 vCPUs (AMD EPYC, AMD EPYC 9755, Intel Xeon, Intel Xeon 6975P-C).", "relaxations with a learned potential, and not DFT, 14 runs (291 atoms): 5 to 17 s each on one shared H100.", "HSE06 relaxation in our DFT code, 4 runs (291 to 292 atoms): 342 to 887 s each on 16 vCPUs (AMD EPYC, Intel Xeon).", "HSE06 single point with a search for lower states in our DFT code (292 atoms): 37 s on one H200.", "HSE06 relaxation in our DFT code, 8 runs (291 atoms): 492 to 985 s each on 32 vCPUs (AMD EPYC, Intel Xeon).", "HSE06 single point with a search for lower states in our DFT code, 8 runs (291 atoms): 726 to 2,475 s each on 32 vCPUs (AMD EPYC, Intel Xeon).", "HISS single point with a search for lower states in our DFT code, 8 runs (291 atoms): 50 to 141 s each on one H100.", "HISS single point with a search for lower states in our DFT code (292 atoms): 59 s on one H200.", "TASK single point with a search for lower states in our DFT code, 8 runs (291 atoms): 13 to 38 s each on one H100.", "TASK single point with a search for lower states in our DFT code (292 atoms): 134 s on 16 vCPUs (AMD EPYC).", "HSE06 single point with a search for lower states in our DFT code, 12 runs (291 atoms): 36 to 229 s each on one H100.", "HSE06 relaxation in our DFT code (584 atoms): 32 s on one H200.", "HSE06 relaxation in our DFT code, 8 runs (583 atoms): 42 to 101 s each on one H100."]}